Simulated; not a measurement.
{"formula": "TiGeTe4", "space_group": "Cmc2_1", "property": "Raman spectrum", "method": {"name": "harmonic modes at Γ, from force constants by displacements in r²SCAN+rVV10, and Born charges and Raman tensors by perturbation theory in r²SCAN, with Placzek's formula for a powder's areas at 532 nm and 300 K, off resonance", "program": "The DFT code, with our own scripts for the modes, their symmetries and their areas", "known_error": "In our tests on 40 insulators, half of 110 measured Raman lines were met within 1.4%, and nine in ten within 7%."}, "notes": ["Strongest means of largest area. Widths aren't calculated, and a narrow line may stand taller.", "Only a few kinds of bond are examined in naming a mode's motion, so it may also stretch others.", "Polar modes are given at their transverse frequencies, with only the Raman area that is scattered within about 15 cm⁻¹ of those. Their longitudinal and oblique waves scatter at other frequencies, and are left out of the lines, the total and the shares.", "Stability away from Γ wasn't calculated.", "The values leave out spin–orbit coupling."], "caution": "Some of these results are doubtful; see the notes after them.", "structure": {"cell": {"a": 3.906, "b": 16.006, "c": 10.859}, "sites": [["Ti", "4a", 0, 0.1544, 0], ["Ge", "4a", 0, 0.2696, 0.1838], ["Te", "4a", 0, 0.1206, 0.7272], ["Te", "4a", 0, 0.2254, 0.4241], ["Te", "4a", 0, 0.3952, 0.6853], ["Te", "4a", 0, 0.4754, 0.4659]], "relaxed_in": "r²SCAN+rVV10", "starting_structure": "a calculated one, made by putting other elements into a structure from the Materials Project or the Crystallography Open Database and relaxing it with the learned potential PET-OMat"}, "values": {"lines_allowed_by_symmetry": 33, "strongest_line_cm-1": null, "strongest_line_percent_of_area": null, "strongest_line_efficiency_1e-9_per_cm_per_sr": null, "total_efficiency_1e-9_per_cm_per_sr": null, "lines": [{"frequency_cm-1": 42, "symmetry": "A2", "area_percent_of_strongest": null, "kinetic_energy_and_motion": "Te 90%"}, {"frequency_cm-1": 45, "symmetry": "A1", "area_percent_of_strongest": null, "kinetic_energy_and_motion": "Te 82%, Ge 17%"}, {"frequency_cm-1": 47, "symmetry": "A2", "area_percent_of_strongest": null, "kinetic_energy_and_motion": "Te 92%"}, {"frequency_cm-1": 51, "symmetry": "B1", "area_percent_of_strongest": null, "kinetic_energy_and_motion": "Te 98%"}, {"frequency_cm-1": 58, "symmetry": "A1", "area_percent_of_strongest": null, "kinetic_energy_and_motion": "Te 90%"}, {"frequency_cm-1": 60, "symmetry": "B2", "area_percent_of_strongest": null, "kinetic_energy_and_motion": "Te 98%"}, {"frequency_cm-1": 72, "symmetry": "A2", "area_percent_of_strongest": null, "kinetic_energy_and_motion": "Te 82%, Ge 18%"}, {"frequency_cm-1": 79, "symmetry": "A1", "area_percent_of_strongest": null, "kinetic_energy_and_motion": "Te 97%"}, {"frequency_cm-1": 79, "symmetry": "B2", "area_percent_of_strongest": null, "kinetic_energy_and_motion": "Te 95%"}, {"frequency_cm-1": 79, "symmetry": "B1", "area_percent_of_strongest": null, "kinetic_energy_and_motion": "Te 90%"}, {"frequency_cm-1": 81, "symmetry": "B2", "area_percent_of_strongest": null, "kinetic_energy_and_motion": "Te 93%"}, {"frequency_cm-1": 83, "symmetry": "A2", "area_percent_of_strongest": null, "kinetic_energy_and_motion": "Te 92%"}, {"frequency_cm-1": 85, "symmetry": "B1", "area_percent_of_strongest": null, "kinetic_energy_and_motion": "Te 86%"}, {"frequency_cm-1": 92, "symmetry": "A1", "area_percent_of_strongest": null, "kinetic_energy_and_motion": "Te 80%, Ge 18%"}, {"frequency_cm-1": 96, "symmetry": "B2", "area_percent_of_strongest": null, "kinetic_energy_and_motion": "Te 85%"}, {"frequency_cm-1": 102, "symmetry": "A1", "area_percent_of_strongest": null, "kinetic_energy_and_motion": "Te 87%"}, {"frequency_cm-1": 112, "symmetry": "B2", "area_percent_of_strongest": null, "kinetic_energy_and_motion": "Te 94%"}, {"frequency_cm-1": 117, "symmetry": "A1", "area_percent_of_strongest": null, "kinetic_energy_and_motion": "Te 97%"}, {"frequency_cm-1": 120, "symmetry": "B2", "area_percent_of_strongest": null, "kinetic_energy_and_motion": "Te 76%, Ge 22%"}, {"frequency_cm-1": 177, "symmetry": "A1", "area_percent_of_strongest": null, "kinetic_energy_and_motion": "Ge 57%, Te 40%; stretches Ge–Te"}, {"frequency_cm-1": 180, "symmetry": "B2", "area_percent_of_strongest": null, "kinetic_energy_and_motion": "Ge 60%, Te 34%; stretches Ge–Te"}, {"frequency_cm-1": 180, "symmetry": "B1", "area_percent_of_strongest": null, "kinetic_energy_and_motion": "Ge 64%, Te 34%; stretches Ge–Te"}, {"frequency_cm-1": 180, "symmetry": "A2", "area_percent_of_strongest": null, "kinetic_energy_and_motion": "Ge 63%, Te 37%; stretches Ge–Te"}, {"frequency_cm-1": 195, "symmetry": "A1", "area_percent_of_strongest": null, "kinetic_energy_and_motion": "Te 70%, Ti 15%, Ge 15%; stretches Te–Te"}, {"frequency_cm-1": 202, "symmetry": "A1", "area_percent_of_strongest": null, "kinetic_energy_and_motion": "Te 47%, Ge 27%, Ti 27%"}, {"frequency_cm-1": 202, "symmetry": "B2", "area_percent_of_strongest": null, "kinetic_energy_and_motion": "Te 86%; stretches Te–Te"}, {"frequency_cm-1": 202, "symmetry": "B1", "area_percent_of_strongest": null, "kinetic_energy_and_motion": "Ti 90%"}, {"frequency_cm-1": 204, "symmetry": "A2", "area_percent_of_strongest": null, "kinetic_energy_and_motion": "Ti 92%"}, {"frequency_cm-1": 211, "symmetry": "B2", "area_percent_of_strongest": null, "kinetic_energy_and_motion": "Ge 49%, Te 28%, Ti 23%; stretches Ge–Te"}, {"frequency_cm-1": 246, "symmetry": "B2", "area_percent_of_strongest": null, "kinetic_energy_and_motion": "Ti 70%, Te 20%"}, {"frequency_cm-1": 247, "symmetry": "A1", "area_percent_of_strongest": null, "kinetic_energy_and_motion": "Ti 64%, Ge 22%"}, {"frequency_cm-1": 270, "symmetry": "B2", "area_percent_of_strongest": null, "kinetic_energy_and_motion": "Ti 74%, Ge 16%"}, {"frequency_cm-1": 271, "symmetry": "A1", "area_percent_of_strongest": null, "kinetic_energy_and_motion": "Ti 74%"}], "optical_modes_by_where_symmetry_allows_them": {"Raman": "6A2", "Raman and infrared": "11A1 + 5B1 + 11B2"}, "mean_electronic_permittivity": 16.92}, "ground_state": {"method": "r²SCAN+rVV10", "program": "dft", "energy_above_hull_meV_per_atom": 8, "magnetic_order": "none"}, "notes_on_the_results": {"notes": ["In r²SCAN+rVV10 the least direct gap is only 0.45 eV, under our limit of 0.7 eV, below which a response of third order depends strongly on the gap, and may not be converged. So the lines' areas are unsettled, and nothing that rests on them counts as a value.", "Its lines under 50 cm⁻¹ aren't counted among the strongest, in the shares or in the efficiencies. They lie close to the laser's own line, and their areas go nearly as the inverse square of an unsure frequency. As calculated, and in percent of the strongest line above 50 cm⁻¹, those areas are 2 at 42, 6 at 45 and under 1 at 47 cm⁻¹.", "By the unsettled areas, the line of largest area above 50 cm⁻¹, at 195 cm⁻¹ and of symmetry A1, has an efficiency of 94890 × 10⁻⁹ per cm and steradian, and 27% of the area of all the transverse lines above 50 cm⁻¹. Together, they have 346603 × 10⁻⁹ per cm and steradian.", "In the vibration at 195 cm⁻¹, with the largest move of an atom taken as 0.1 Å, the first-order changes of length include −0.03 to +0.09 Å for Ge–Te (2.67 to 2.70 Å long, and changing most at 2.67), +0.17 Å for Te–Te (2.71 Å long), +0.04 Å for Ti–Ge (2.72 Å long) and −0.07 to +0.07 Å for Ti–Te (2.86 to 3.01 Å long, and changing most at 2.86).", "For the three strongest lines above 50 cm⁻¹ by the unsettled areas, the sites with at least 15% of the kinetic energy are: Te3 (33%), Te4 (25%), Ti (15%) and Ge (15%) in the A1 line at 195 cm⁻¹; Ge (57%) and Te2 (38%) in the A1 line at 177 cm⁻¹; Ti (90%) in the B1 line at 202 cm⁻¹. An element's sites are numbered in the structure's order.", "With a least direct gap of only 0.45 eV in r²SCAN+rVV10, the Raman strengths are rough, and in our test a gap of 1.2 eV gave ZnO the wrong strongest line. They grow fast as a gap narrows, so any error in the gap shows in them, and a laser of 2.33 eV that is near the real gap, or above it, gives other strengths, by resonance.", "The remaining notes are on the crystal's structure and ground state.", "In r²SCAN+rVV10, a gap as narrow as this crystal's is often half the real one, or less."]}, "run_times": {"this_property": ["r²SCAN+rVV10 finite-difference Γ-point phonons with their ground state (12 atoms, 120 k-points): 4.7 min on 16 vCPUs (Intel Xeon).", "r²SCAN DFPT permittivity and Born charges with their ground state (12 atoms, 120 k-points, 675-point k-mesh for the density and further k-points of its own for the field's response): 7.5 min on 16 vCPUs (Intel Xeon).", "r²SCAN DFPT Raman tensors and χ⁽²⁾ with their ground state (12 atoms, 108 k-points, 845-point k-mesh for the density and further k-points of its own for the field's response): 65 min on 16 vCPUs (Intel Xeon).", "Together these used 21 vCPU-hours."]}}